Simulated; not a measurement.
{"formula": "KV(SO4)2", "space_group": "C2/m", "property": "surface energy and band edges", "of": {"face": "(1 0 0)", "termination": "O, with O at 0.58 Å beneath it as cut"}, "method": {"name": "r²SCAN+U (U = 1 eV on V) on a slab, with HSE06 for the band edges that are marked so", "program": "dft", "known_error": "Magnets with a gap are untested, and on ten faces of other crystals ionisation energies were on average 0.8 eV too low in r²SCAN and 0.4 eV off in HSE06, and up to 1.7 and 1.1 too low. No slab in those tests had a U."}, "notes": ["The slab was started in the crystal's magnetic order, and no other was tried at the face.", "The moments are sizes, for each element's outermost atoms, however deep those lie. Each is within a sphere whose radius is about 0.4 of its atom's shortest bond, so a change in that bond at the face changes the value by that alone.", "The cut isn't flat, but goes round some atoms.", "The cut breaks 4.9 K–O (2.83 Å) and 4.9 V–O (2.01 Å) bonds per nm², for the two new faces together.", "In the slab's middle, the orbitals that have a U started from the crystal's own filling. Near its faces they went on from a thinner slab's, which had started from that too. The free atoms were slightly shaken. The outer ions' other fillings weren't searched, and one may lie lower.", "The slab is bare and stoichiometric. A learned potential (PET-OMat) chose its cut and starting positions, from which r²SCAN+U relaxed it, with its middle held. A reconstruction may have been missed.", "The remaining notes are on the crystal's structure and ground state.", "In our tests on oxides, the gap in r²SCAN with a U missed measured ones by 0.5 eV on average, and was about as often too wide as too narrow.", "r²SCAN+U can choose the wrong magnetic order, or give one to a crystal that really has none."], "caution": "Some of these results are doubtful; see the notes after them.", "values": {"surface_energy_J_per_m2": 0.54, "ionisation_energy_eV": 7.33, "electron_affinity_eV": 5.76, "ionisation_energy_hse06_eV": 8.35, "electron_affinity_hse06_eV": 5.14, "gap_at_face_eV": 1.56, "tensile_surface_stress_averaged_over_directions_N_per_m": 0.5, "outer_atoms_move_out_from_slab_middle_A": {"O": -0.04}, "moment_within_spheres_of_topmost_atoms_μB": {"V": 1.54}, "their_moment_within_spheres_in_the_crystal_μB": {"V": 1.57}}, "structure": {"cell": {"a": 8.212, "b": 5.167, "c": 7.846, "beta": 94.23}, "sites": [["K", "2a", 0, 0, 0], ["V", "2c", 0, 0, 0.5], ["S", "4i", 0.3711, 0, 0.7011], ["O", "4i", 0.2421, 0, 0.5611], ["O", "4i", 0.3128, 0, 0.8705], ["O", "8j", 0.0225, 0.2673, 0.3186]], "relaxed_in": "r²SCAN+U (U = 1 eV on V)", "starting_structure": "a calculated one from the Materials Cloud three-dimensional crystals database, as copied in the data set Massive Atomic Diversity", "slab": {"atoms": 120, "thickness_A": 20.5, "surface_cell": {"a": 9.39, "b": 9.39, "gamma": 66.7}}}, "ground_state": {"method": "r²SCAN+U", "program": "dft", "energy_above_hull_meV_per_atom": 0, "magnetic_order": "antiferromagnetic", "kind_of_order_is_decided_in_this_method": false}, "notes_on_the_results": {"notes": ["In HSE06 the crystal and the slab may have their open shells in different states, so its band edges are less sure.", "The remaining notes are on the crystal's structure and ground state.", "The magnetic order is undecided, since the lowest states are too close to rank with confidence.", "The gap depends on the order: in r²SCAN+U and on the same k-points, another state, with a net moment of 2.0 μB per formula unit, has a gap that is 0.38 eV narrower."]}, "run_times": {"this_property": ["The learned potential PET-OMat, first guess at the structure, which DFT may not use (24 atoms): 10 s on 4 vCPUs (AMD EPYC).", "The learned potential PET-OMat, screening and relaxations of candidate slabs, 4 runs: from 2.2 min (at most 96 atoms, 1 face) to 17 min (at most 96 atoms, 11 faces) on 16 vCPUs (AMD EPYC), summing to 33 min.", "r²SCAN+U relaxation in a fixed cell, 7 runs (spin-polarised): from 50 s (24 atoms, 54 k-points, 6 steps) to 4.8 min (96 atoms, 4 k-points, cell with vacuum, 11 steps) on 16 vCPUs (AMD EPYC), summing to 21 min.", "r²SCAN+U single point, 8 runs (spin-polarised): from 14 s (24 atoms, 54 k-points) to 3.9 min (120 atoms, 9 k-points, cell with vacuum) on 16 vCPUs (AMD EPYC), summing to 9.6 min.", "r²SCAN+U single point with band energies, 2 runs (spin-polarised): 11 s (24 atoms, 32 k-points, bands at 1 k-point) and 6.8 min (120 atoms, 9 k-points, bands at 14 k-points, cell with vacuum) on 16 vCPUs.", "HSE06 single point (24 atoms, 32 k-points, spin-polarised): 74 s on 16 vCPUs (Intel Xeon).", "HSE06 single point (72 atoms, 4 k-points, spin-polarised, cell with vacuum): 95 min on 32 vCPUs (AMD EPYC).", "Together these used 70 vCPU-hours.", "These runs were for 3 cuts of its faces together."]}}